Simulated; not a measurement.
{"formula": "SrIrBN", "space_group": "P4/nmm", "property": "plasma frequency and Fermi velocity", "method": {"name": "r²SCAN", "program": "The DFT code and BoltzTraP2 26.3.1", "known_error": "In our tests on 28 metals, its plasma frequencies missed the measured ones by 13% in the median and were mostly too high, most of all in the magnets Fe and FeSn, at 1.7 and 2.6 times the measured."}, "notes": ["BoltzTraP2 interpolated the bands from 405 irreducible k-points. The sums over the Fermi surface are at 300 K, without spin–orbit coupling. The plasma frequency is Drude's, unscreened. All electrons are taken to have one mean free path λ, which isn't calculated. Correlations that make electrons heavier are left out."], "structure": {"origin_choice": 2, "cell": {"a": 3.773, "c": 8.056}, "sites": [["Sr", "2c", 0.25, 0.25, 0.3397], ["Ir", "2a", 0.75, 0.25, 0], ["B", "2c", 0.25, 0.25, 0.8389], ["N", "2c", 0.25, 0.25, 0.6666]], "relaxed_in": "r²SCAN", "starting_structure": "a calculated one from the Alexandria database"}, "values": {"plasma_frequency_eV": 5.1, "rms_fermi_velocity_1e5_m_per_s": 6.12, "resistivity_times_mean_free_path_1e-16_ohm_m2": 13.7, "lowest_plasma_frequency_eV": 0.46, "highest_plasma_frequency_eV": 6.24, "resistivity_times_mean_free_path_along_best_axis_1e-16_ohm_m2": 9.16, "resistivity_times_mean_free_path_along_worst_axis_1e-16_ohm_m2": null}, "ground_state": {"method": "r²SCAN", "program": "dft", "energy_above_hull_meV_per_atom": 75, "magnetic_order": "none"}, "notes_on_the_results": {"notes": ["The plasma frequency is 6.24 eV in the ab plane and 0.46 along c, with a root mean square of 5.10. On their own k-mesh, these sums have 0.38 states per eV and atom at the Fermi level.", "The resistivity times λ is 9.16 × 10⁻¹⁶ Ω m² in the ab plane and 1100 along c, with a harmonic mean of 13.7. A product of over 999 isn't given as a value, since it is only rough, and the k-mesh's noise can make it far too low."]}, "run_times": {"this_property": ["r²SCAN single point with band energies, 2 runs (8 atoms, 384 k-points): 12 s (bands at 72 k-points) and 12 s (bands at 175 k-points) on 4 vCPUs (AMD EPYC).", "r²SCAN single point with band energies, 3 runs (8 atoms, 384 k-points): from 5 s to 8 s (both of those: bands at 320 k-points) on 16 vCPUs (AMD EPYC), summing to 20 s.", "BoltzTraP2, band interpolation and Boltzmann transport, 3 runs (8 atoms, 5 bands): from 8 s (175 irreducible k-points) to 11 s (72 irreducible k-points) on 4 vCPUs (AMD EPYC), summing to 29 s.", "Together these used 8.9 vCPU-minutes."]}}